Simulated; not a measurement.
{"series": "the reactions of one N vacancy (at N104, a vacancy of N) in a stack of Si₃N₄ on the polar faces of GaN, by the reagent", "what_changes": "the reagent", "about": "These values are gathered from the members' own records, and the series may have further members that aren't given here. A pair of members is compared in the methods that have both. The methods disagree on it if two put it in opposite orders, each by more than any stated margin, and it's otherwise too close to tell if one is within that margin. Signs are counted likewise. A percentage is null where the mean size is within the margin. Agreement between methods doesn't show that they're right.", "quantities": [{"quantity": "the barrier from the start, in eV", "methods_and_checks": ["Plane-wave PAW DFT, with waves that fade out about a cutoff of 510 eV and end at 561, the one k-point (¼, ¼, ¼) and 0.01 eV of Gaussian smearing. A learned potential proposed each route, and r²SCAN and HSE06 each relaxed its ends and its elastic band, unless a member's note says otherwise. The other hybrids are single points on HSE06's path, and the other functionals on r²SCAN's. Each member has its own lowest route, so the partner atoms can differ, as well as what the series changes. A route has a start and an end. Each is this route's own local minimum, with the reactants or the products side by side, and their lowest form can lie well under it. Against 10 measured activation energies of H₂'s reaction with dangling bonds and of the H's loss, with zero-point terms, HSE06 was 0.35 eV off on average (16% of their size). That missed our marks, but beat predicting no change between like cases. The others' mean misses were: HISS 0.36 eV (17%), r²SCAN 0.39 eV (18%). At the Si and Ge of a channel, its barriers counted from H₂ in the gas were on average 0.33 eV too low (21%), and its energies to free an H atom 0.48 eV too high (18%). Some of the measured barriers count from H₂ dissolved in the oxide, which could move that first error by 0.1 eV (6%) either way. Those are all in Si, SiGe, SiC or SiO₂, and no other material's, passivant's or step's energy was checked."], "members": [{"member": "H that leaves", "note": "The step is H in the N vacancy → the vacancy + H on a nearby anion, in a cell of charge +2. In HSE06 and r²SCAN the top still has the start's bonds unstretched. They change between other images, where a top of their own wasn't climbed, and could be higher. In r²SCAN another route's end, with the products placed otherwise, lies 0.21 eV under this one's, so the barrier from there is that much higher.", "HSE06": 2.27, "HISS": 2.56, "r²SCAN": 2.21}, {"member": "H₂", "note": "The step is the N vacancy + H₂ → 2 H on its cations, in a cell of charge +1.", "HSE06": 0.18, "HISS": 0.19, "r²SCAN": 0.12}], "agreement": {"margin": 0.05, "all methods": {"on_each_member's_sign": {"agree": 2, "disagree": 0}, "on_each_pair's_order": {"agree": 1, "disagree": 0}}, "HISS against HSE06": {"on_each_member's_sign": {"agree": 2, "disagree": 0}, "on_each_pair's_order": {"agree": 1, "disagree": 0}, "mean_difference": 0.15, "mean_absolute_difference_as_percent_of_the_mean_size": 12.2, "mean_absolute_difference_in_changes_between_members_as_percent_of_their_mean_size": 13.4}, "r²SCAN against HSE06": {"on_each_member's_sign": {"agree": 2, "disagree": 0}, "on_each_pair's_order": {"agree": 1, "disagree": 0}, "mean_difference": -0.06, "mean_absolute_difference_as_percent_of_the_mean_size": 4.9, "mean_absolute_difference_in_changes_between_members_as_percent_of_their_mean_size": 0.0}}}, {"quantity": "the reverse barrier, in eV", "methods_and_checks": ["Plane-wave PAW DFT, with waves that fade out about a cutoff of 510 eV and end at 561, the one k-point (¼, ¼, ¼) and 0.01 eV of Gaussian smearing. A learned potential proposed each route, and r²SCAN and HSE06 each relaxed its ends and its elastic band, unless a member's note says otherwise. The other hybrids are single points on HSE06's path, and the other functionals on r²SCAN's. Each member has its own lowest route, so the partner atoms can differ, as well as what the series changes. A route has a start and an end. Each is this route's own local minimum, with the reactants or the products side by side, and their lowest form can lie well under it. Against 10 measured activation energies of H₂'s reaction with dangling bonds and of the H's loss, with zero-point terms, HSE06 was 0.35 eV off on average (16% of their size). That missed our marks, but beat predicting no change between like cases. The others' mean misses were: HISS 0.36 eV (17%), r²SCAN 0.39 eV (18%). At the Si and Ge of a channel, its barriers counted from H₂ in the gas were on average 0.33 eV too low (21%), and its energies to free an H atom 0.48 eV too high (18%). Some of the measured barriers count from H₂ dissolved in the oxide, which could move that first error by 0.1 eV (6%) either way. Those are all in Si, SiGe, SiC or SiO₂, and no other material's, passivant's or step's energy was checked."], "members": [{"member": "H that leaves", "note": "The step is H in the N vacancy → the vacancy + H on a nearby anion, in a cell of charge +2. In HSE06 and r²SCAN the top still has the start's bonds unstretched. They change between other images, where a top of their own wasn't climbed, and could be higher. In r²SCAN another route's end, with the products placed otherwise, lies 0.21 eV under this one's, so the barrier from there is that much higher.", "HSE06": 1.11, "HISS": 1.26, "r²SCAN": 1.0}, {"member": "H₂", "note": "The step is the N vacancy + H₂ → 2 H on its cations, in a cell of charge +1.", "HSE06": 2.16, "HISS": 2.44, "r²SCAN": 2.15}], "agreement": {"margin": 0.05, "all methods": {"on_each_member's_sign": {"agree": 2, "disagree": 0}, "on_each_pair's_order": {"agree": 1, "disagree": 0}}, "HISS against HSE06": {"on_each_member's_sign": {"agree": 2, "disagree": 0}, "on_each_pair's_order": {"agree": 1, "disagree": 0}, "mean_difference": 0.215, "mean_absolute_difference_as_percent_of_the_mean_size": 13.1, "mean_absolute_difference_in_changes_between_members_as_percent_of_their_mean_size": 12.4}, "r²SCAN against HSE06": {"on_each_member's_sign": {"agree": 2, "disagree": 0}, "on_each_pair's_order": {"agree": 1, "disagree": 0}, "mean_difference": -0.06, "mean_absolute_difference_as_percent_of_the_mean_size": 3.7, "mean_absolute_difference_in_changes_between_members_as_percent_of_their_mean_size": 9.5}}}, {"quantity": "the reaction energy, in eV", "methods_and_checks": ["Plane-wave PAW DFT, with waves that fade out about a cutoff of 510 eV and end at 561, the one k-point (¼, ¼, ¼) and 0.01 eV of Gaussian smearing. A learned potential proposed each route, and r²SCAN and HSE06 each relaxed its ends and its elastic band, unless a member's note says otherwise. The other hybrids are single points on HSE06's path, and the other functionals on r²SCAN's. Each member has its own lowest route, so the partner atoms can differ, as well as what the series changes. A route has a start and an end. Each is this route's own local minimum, with the reactants or the products side by side, and their lowest form can lie well under it. Against 10 measured activation energies of H₂'s reaction with dangling bonds and of the H's loss, with zero-point terms, HSE06 was 0.35 eV off on average (16% of their size). That missed our marks, but beat predicting no change between like cases. The others' mean misses were: HISS 0.36 eV (17%), r²SCAN 0.39 eV (18%). At the Si and Ge of a channel, its barriers counted from H₂ in the gas were on average 0.33 eV too low (21%), and its energies to free an H atom 0.48 eV too high (18%). Some of the measured barriers count from H₂ dissolved in the oxide, which could move that first error by 0.1 eV (6%) either way. Those are all in Si, SiGe, SiC or SiO₂, and no other material's, passivant's or step's energy was checked."], "members": [{"member": "H that leaves", "note": "The step is H in the N vacancy → the vacancy + H on a nearby anion, in a cell of charge +2. In HSE06 and r²SCAN the top still has the start's bonds unstretched. They change between other images, where a top of their own wasn't climbed, and could be higher. In r²SCAN another route's end, with the products placed otherwise, lies 0.21 eV under this one's, so the barrier from there is that much higher.", "HSE06": 1.16, "HISS": 1.3, "r²SCAN": 1.21}, {"member": "H₂", "note": "The step is the N vacancy + H₂ → 2 H on its cations, in a cell of charge +1.", "HSE06": -1.98, "HISS": -2.24, "r²SCAN": -2.02}], "agreement": {"margin": 0.05, "all methods": {"on_each_member's_sign": {"agree": 2, "disagree": 0}, "on_each_pair's_order": {"agree": 1, "disagree": 0}}, "HISS against HSE06": {"on_each_member's_sign": {"agree": 2, "disagree": 0}, "on_each_pair's_order": {"agree": 1, "disagree": 0}, "mean_difference": -0.06, "mean_absolute_difference_as_percent_of_the_mean_size": 12.7, "mean_absolute_difference_in_changes_between_members_as_percent_of_their_mean_size": 12.7}, "r²SCAN against HSE06": {"on_each_member's_sign": {"agree": 2, "disagree": 0}, "on_each_pair's_order": {"agree": 1, "disagree": 0}, "mean_difference": 0.005, "mean_absolute_difference_as_percent_of_the_mean_size": 2.9, "mean_absolute_difference_in_changes_between_members_as_percent_of_their_mean_size": 2.9}}}]}